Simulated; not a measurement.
{"formula": "SrGeMoO5", "space_group": "C2/c", "property": "a calculation that gave no result", "of": {"calculation": "the phonons' Boltzmann equation", "settings": {"functional": "r2SCAN+U", "temperature": 300, "grain": 100}}, "method": {"name": "the phonons' Boltzmann equation, for the crystal as relaxed in r²SCAN+U (U = 2.7 eV on Mo)", "program": "dft"}, "notes": ["The remaining notes are on the crystal's structure and ground state.", "The gap in r²SCAN+U may be too narrow, but a U on Mo or W can also open a gap in a crystal that is really a metal.", "r²SCAN+U can choose the wrong magnetic order, or give one to a crystal that really has none."], "caution": "Some of these results are doubtful; see the notes after them.", "structure": {"cell": {"a": 6.908, "b": 9.26, "c": 7.365, "beta": 114.06}, "sites": [["Sr", "4e", 0, 0.3316, 0.25], ["Ge", "4e", 0, 0.6861, 0.25], ["Mo", "4a", 0, 0, 0], ["O", "4e", 0, 0.0599, 0.25], ["O", "8f", 0.1027, 0.2111, 0.609], ["O", "8f", 0.188, 0.4335, 0.9153]], "relaxed_in": "r²SCAN+U (U = 2.7 eV on Mo)", "starting_structure": "a calculated one from the Alexandria database"}, "ground_state": {"method": "r²SCAN+U", "program": "dft", "energy_above_hull_meV_per_atom": 0, "magnetic_order": "antiferromagnetic"}, "notes_on_the_results": {"notes": ["The conductivity isn't settled, since the fitted force constants miss the cubic forces by 30.2%, where the limit is 25%. That is a failure of the fit, which in a magnet or a metal can come of the electrons changing their state as the atoms move."]}, "run_times": {"this_calculation": ["Drawing of randomly displaced supercells: 2 s on 4 vCPUs (AMD EPYC).", "r²SCAN+U single point, 50 runs (spin-polarised): from 51 s (128 atoms, 4 k-points) to 8.3 min (160 atoms, 6 k-points) on 16 vCPUs, summing to 2.7 h.", "PBEsol+U single point, 2 runs (32 atoms, 24 k-points, spin-polarised): 32 to 39 s each on 4 vCPUs (Intel Xeon).", "PBEsol+U single point (32 atoms, 90 k-points, spin-polarised): 32 s on 16 vCPUs (Intel Xeon).", "PBEsol+U search for the lowest filling of the orbitals (32 atoms, 8 k-points, spin-polarised, light settings): 3.3 min on 4 vCPUs (Intel Xeon).", "PBEsol+U relaxation, 2 runs (32 atoms, spin-polarised, 5 steps): 19 s (24 k-points) and 29 s (90 k-points) on 16 vCPUs.", "PBEsol+U single point with band energies, 4 runs (32 atoms, 90 k-points, spin-polarised): from 29 s (bands at 10 k-points) to 96 s (bands at 71 k-points) on 16 vCPUs, summing to 3.7 min.", "PBEsol+U DFPT permittivity and Born charges with their ground state (32 atoms, 60 k-points, further k-points of its own for the field's response, spin-polarised): 9.0 min on 16 vCPUs (Intel Xeon).", "phono3py, harmonic phonons, after a fit of force constants to given forces (16 atoms, 490 q-points): 89 s on 16 vCPUs (Intel Xeon).", "Together these used 48 vCPU-hours."]}}